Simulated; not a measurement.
{"formula": "Zr3NiRhPtAl3", "space_group": "P-6", "property": "orbital make-up of the electronic states", "method": {"name": "r²SCAN, with Löwdin's projections of the states", "program": "our DFT code", "known_error": "In our tests on 61 crystals, our DFT code and VASP agreed within 0.05 eV on a centre and 1 point on a share nine times in ten, but another choice of orbitals often changes a share by 10 to 60% of itself, and typically moves a centre by 0.1 eV, or by 0.3 for an early metal's d and 0.7 for a metal's p."}, "notes": ["Our DFT code projects the states on free atoms' orbitals, made orthogonal by Löwdin's method, and our own script averages over energy, so counts and shares are approximate.", "A shell's centre is the mean energy of the middle 80% of its filled states, over all its element's atoms, and its marks are the means around their 10% and 90% points. Its count includes its share of the bonds, so a formally empty shell has one too.", "Energies are from the Fermi level, and states are counted down to −12 eV, or −17 for Zr 4d and Al 3p. A shell may have gaps between its marks, so its centre is a mean and needn't be a level. Weight in a distant band can pull a mark far out, and the centre too.", "Densities of states are of both spins, and are converged to about 5%, except beside narrow peaks and in dips. Those at the Fermi level are averaged over about 0.1 eV, so beside a steep edge they take in its tail.", "The rest of the states lies in shells that aren't named, such as most elements' outer s, or in no orbital, as between the atoms. Most metals' empty p shells aren't projected on, so their neighbours' counts and shares take in part of that weight.", "These states are calculated without spin–orbit coupling, which would split Pt 5d."], "structure": {"cell": {"a": 7.131, "c": 3.456}, "sites": [["Zr", "3j", 0.0082, 0.4054, 0], ["Ni", "1a", 0, 0, 0], ["Rh", "1d", "1/3", "2/3", 0.5], ["Pt", "1f", "2/3", "1/3", 0.5], ["Al", "3k", -0.0014, 0.7542, 0.5]], "relaxed_in": "r²SCAN", "starting_structure": "a calculated one from the Open Quantum Materials Database"}, "values": {"filled_shells": {"Zr 4d": {"electrons_per_atom": 3.0, "centre_eV": -2.55, "lower_mark_eV": -5.3, "upper_mark_eV": -0.4}, "Ni 3d": {"electrons_per_atom": 8.9, "centre_eV": -2.27, "lower_mark_eV": -3.3, "upper_mark_eV": -1.1}, "Rh 4d": {"electrons_per_atom": 8.3, "centre_eV": -3.18, "lower_mark_eV": -4.3, "upper_mark_eV": -1.7}, "Pt 5d": {"electrons_per_atom": 8.8, "centre_eV": -4.07, "lower_mark_eV": -5.2, "upper_mark_eV": -2.4}, "Al 3p": {"electrons_per_atom": 2.4, "centre_eV": -2.96, "lower_mark_eV": -6.2, "upper_mark_eV": -0.5}}, "states_at_the_fermi_level_per_eV_per_atom": 0.43, "mean_states_per_eV_per_atom_in_ranges_from_the_fermi_level": {"−1.5 to 0 eV": 0.64, "−0.3 to 0 eV": 0.57, "0 to 0.3 eV": 0.24, "0 to 1.5 eV": 0.56}, "shares_at_the_fermi_level_percent": {"Zr 4d": 44, "Al 3p": 24, "Rh 4d": 8, "Ni 3d": 8, "Pt 5d": 6, "the rest": 10}, "states_at_the_fermi_level_per_eV_per_atom_of_its_element": {"Zr 4d": 0.57, "Ni 3d": 0.3, "Rh 4d": 0.32, "Pt 5d": 0.23, "Al 3p": 0.31}}, "ground_state": {"method": "r²SCAN", "program": "our DFT code", "energy_above_hull_meV_per_atom": 0, "magnetic_order": "none"}, "notes_on_the_results": {"notes": ["Within 1.5 eV of the Fermi level the density of states, per eV and atom and averaged over about 0.1 eV, is highest (1.00) at +1.30 eV. Within 1.5 eV of the Fermi level it is lowest (0.22) at +0.20 eV."]}, "run_times": {"this_property": ["Our DFT code, r²SCAN single point with density of states (9 atoms, 360 k-points, 2,299-point k-mesh for the density of states): 31 s on 16 vCPUs (AMD EPYC)."]}}